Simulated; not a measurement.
{"guest": "In", "face": "CoSi₂(110)", "about": "In in place of Si, from the face inwards. That bears on whether it gathers at the face of a growing film of CoSi2, or is buried in it. The face was cut from the crystal with a = 5.35 Å, with Co and Si outermost.", "method": "Plane-wave PAW DFT in VASP 6.6.1, with its usual datasets at 450 eV. rev-vdW-DF2 made the structures, from the proposals of the learned potential PET-MAD. RPBE, BEEF-vdW and r²SCAN+rVV10 are single points on those, with all lengths scaled to each one's own lattice. The face is an ideal one, in a small cell with no other defect, and energies are electronic unless they say otherwise. The slab is Co24Si48, 9.5 Å thick with its lowest 24 atoms held, in a cell of 0.81 nm² by 23 Å. Its k-mesh is 2×2 shifted for structures and 4×4 shifted for energies, which are extrapolated from a Gaussian smearing of 0.2 eV, and have a dipole correction. The slab's runs have no spin, and each state was tested for a magnet from one start in rev-vdW-DF2. Against rev-vdW-DF2's, lengths are +0.7% in RPBE, +0.2% in BEEF-vdW, -0.7% in r²SCAN+rVV10. The guest is counted from InH3 less 3/2 H2, in the gas, and the atom that it replaces from solid Si, which needn't be in equilibrium with this compound.", "search": "One Si atom was replaced in each of 3 of its planes. At each site, PET-MAD relaxed 32 starts up to 1.5 Å off the site, and DFT the lowest one or two that stayed within 2.4 Å of it and left the other atoms on theirs. Any structure in which whole planes of the film had slid was set aside, even if lower, since these values are for the unfaulted film. The guest may be lower between the atoms, on top of the face, or where a neighbour has filled the site, none of which is sought here, and nor is any barrier.", "known_errors": ["Our check against measurements, mostly quoted ones, had only lone atoms in pure metals, with no halogen and only two on a lattice site. It added the interstitials' zero-point energies. For the deepest H's energy against the enthalpy of solution in the bulk, in 14 cases (H), rev-vdW-DF2 was off by a mean 0.11 eV (24% of their mean size), and by 21% in the changes between them, which met our mark. The first figure is 42% in RPBE, 52% in BEEF-vdW and 23% in r²SCAN+rVV10. For the face's state against the deepest, beside the enthalpy of segregation, in 15 cases (C, S, Si and H), rev-vdW-DF2 was off by a mean 0.29 eV (23% of their mean size), and by 56% in the changes between them, which missed our mark. The first figure is 25% in RPBE, 25% in BEEF-vdW and 30% in r²SCAN+rVV10. Those on a lattice site were off by 0.70 eV (50%) and 0.75 eV (79%), against measurements that we had marked beforehand as weak.", "In random samples, the differences between a case's states and tops moved by a mean 0.01 eV (1% of their mean size) and at most 0.10 eV, in 174 cases, with two more k-points each way in rev-vdW-DF2. Lone atoms' formation energies then moved by a mean 0.01 eV (1% of their mean size) and at most 0.14 eV, in 171 cases. The Bader charges' grid wasn't tested.", "Our DFT code, a second code with its own datasets, differed on the energies between states and tops by a mean 0.02 eV (1% of their mean size) and at most 0.14 eV, in 122 cases, and in r²SCAN+rVV10 by a mean 0.02 eV (1% of their mean size) and at most 0.15 eV, in 122 cases. It didn't repeat the formation energies.", "On lattice sites, a larger slab moved those differences in rev-vdW-DF2 by a mean 0.11 eV (13% of their mean size) and at most 0.53 eV, in 18 cases, and the formation energies by a mean 0.09 eV (5% of their mean size) and at most 0.59 eV, in 20 cases.", "Between the atoms, a larger slab moved those differences in rev-vdW-DF2 by a mean 0.08 eV (4% of their mean size) and at most 0.37 eV, in 9 cases, and the formation energies by a mean 0.05 eV (4% of their mean size) and at most 0.20 eV, in 9 cases.", "With three times the starts, on the same potential, 1 of 119 states and 1 of 15 tops were new or over 0.05 eV lower."], "sites": [{"site_under_the_outermost_atoms_Å": 0.0, "the_guest_lies": "in the site", "formation_energy_eV": {"rev-vdW-DF2": -1.86, "RPBE": -1.42, "BEEF-vdW": -1.8, "r²SCAN+rVV10": -1.74, "range": "0.44 eV, 26% of their mean size", "signs": "agree"}, "energy_over_that_at_3.8_Å_eV": {"rev-vdW-DF2": -1.65, "RPBE": -1.67, "BEEF-vdW": -1.78, "r²SCAN+rVV10": -1.73, "range": "0.13 eV, 8% of their mean size", "signs": "agree"}, "in_rev-vdW-DF2": {"move_off_the_site_Å": 0.74, "height_over_the_clean_face's_outermost_atoms_Å": 0.65, "nearest_neighbours_Å": {"Co": [2.6, 2.61, 2.79], "Si": [2.69, 3.04, 3.15, 3.15]}, "bader_charge_e": 0.39, "largest_move_of_a_film_atom_Å": 0.2, "it_and_its_neighbours_Å": "In 0.00 0.00 0.65; Co -0.61 2.45 0.00; Co 2.51 0.24 0.00; Si -1.48 -2.10 -0.12; Co -0.63 -0.89 -1.92; Si 1.71 2.41 -0.07; Si -1.37 1.31 -1.86; Si 1.70 -0.86 -1.86"}}, {"site_under_the_outermost_atoms_Å": 1.9, "the_guest_lies": "in the site", "formation_energy_eV": {"rev-vdW-DF2": -0.19, "RPBE": 0.27, "BEEF-vdW": -0.02, "r²SCAN+rVV10": 0.02, "range": "0.46 eV, 368% of their mean size", "signs": "differ"}, "energy_over_that_at_3.8_Å_eV": {"rev-vdW-DF2": 0.02, "RPBE": 0.02, "BEEF-vdW": 0.0, "r²SCAN+rVV10": 0.02, "range": "0.02 eV, of values near zero", "signs": "too near zero to tell"}, "in_rev-vdW-DF2": {"move_off_the_site_Å": 0.1, "height_over_the_clean_face's_outermost_atoms_Å": -1.77, "nearest_neighbours_Å": {"Co": [2.48, 2.49, 2.49, 2.52], "Si": [2.69, 2.72, 2.72, 2.75, 2.79, 2.79]}, "bader_charge_e": 0.48, "largest_move_of_a_film_atom_Å": 0.29, "it_and_its_neighbours_Å": "In 0.00 0.00 -1.77; Co -0.82 -1.16 0.26; Co -0.81 2.35 -1.95; Co 2.48 0.02 -1.95; Co -0.81 -1.14 -3.87; Si -1.55 -2.20 -1.81; Si 1.67 -1.04 0.10; Si -1.53 1.23 0.10; Si 1.59 2.25 -1.85; Si 1.57 -1.08 -3.81; Si -1.54 1.12 -3.81"}}, {"site_under_the_outermost_atoms_Å": 3.8, "the_guest_lies": "in the site", "formation_energy_eV": {"rev-vdW-DF2": -0.21, "RPBE": 0.25, "BEEF-vdW": -0.02, "r²SCAN+rVV10": 0.0, "range": "0.46 eV, 383% of their mean size", "signs": "differ"}, "in_rev-vdW-DF2": {"move_off_the_site_Å": 0.09, "height_over_the_clean_face's_outermost_atoms_Å": -3.71, "nearest_neighbours_Å": {"Co": [2.47, 2.47, 2.47, 2.49], "Si": [2.72, 2.73, 2.75, 2.75, 2.77, 2.77]}, "bader_charge_e": 0.48, "largest_move_of_a_film_atom_Å": 0.28, "it_and_its_neighbours_Å": "In 0.00 0.00 -3.71; Co -0.80 -1.14 -5.74; Co -0.81 2.33 -3.75; Co 2.47 0.02 -3.75; Co -0.82 -1.16 -1.66; Si -1.57 -2.22 -3.73; Si 1.58 2.23 -3.78; Si 1.61 -1.09 -1.77; Si -1.57 1.16 -1.77; Si -1.56 1.13 -5.69; Si 1.59 -1.09 -5.69"}}], "run_times": ["rev-vdW-DF2 single points on a crystal at several volumes in VASP, 2 runs (2 to 3 atoms): 390 to 395 s each on 16 vCPUs (AMD EPYC).", "RPBE single points on a crystal at several volumes in VASP, 2 runs (2 to 3 atoms): 23 to 37 s each on 16 vCPUs (AMD EPYC).", "BEEF-vdW single points on a crystal at several volumes in VASP, 2 runs (2 to 3 atoms): 395 to 445 s each on 16 vCPUs (AMD EPYC).", "r²SCAN+rVV10 single points on a crystal at several volumes in VASP, 2 runs (2 to 3 atoms): 148 to 367 s each on 16 vCPUs (AMD EPYC).", "a search with the learned potential PET-MAD, 4 runs (72 atoms): 59 to 114 s each on 16 vCPUs (AMD EPYC, Intel Xeon).", "rev-vdW-DF2 relaxation of a slab in VASP, with the learned potential PET-MAD choosing the steps, 5 runs (72 atoms): 394 to 487 s each on 16 vCPUs (AMD EPYC, Intel Xeon).", "rev-vdW-DF2 single point on a slab in VASP, with Bader's charges by critic2, 4 runs (72 atoms): 545 to 645 s each on 16 vCPUs (AMD EPYC, Intel Xeon).", "RPBE, BEEF-vdW and r²SCAN+rVV10 single points on a slab in VASP, 4 runs (72 atoms): 2,186 to 3,532 s each on 16 vCPUs (AMD EPYC, Intel Xeon).", "rev-vdW-DF2 test for spin in VASP, 4 runs (72 atoms): 586 to 1,066 s each on 16 vCPUs (AMD EPYC, Intel Xeon).", "rev-vdW-DF2 relaxation of a molecule, and its single points in four functionals, in VASP, 2 runs (2 to 4 atoms): 132 to 344 s each on 16 vCPUs (AMD EPYC)."]}